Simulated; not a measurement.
{"formula": "La2Pd3AlSn4", "space_group": "P-4m2", "property": "electric field gradients and quadrupole couplings", "method": {"name": "r²SCAN", "program": "our DFT code", "known_error": "In our tests on 74 crystals, 83 quadrupole couplings of various elements lay typically 10% from the measured ones, and within 25% four times in five, though small ones can be far off."}, "notes": ["The gradients are for atoms at rest. Vzz is the tensor's principal value of largest size. A coupling is the size of eQVzz/h, for the isotope's tabulated quadrupole moment Q (Stone, IAEA, INDC(NDS)-0833, 2021). A site's number counts its element's sites in the structure's order.", "Spin–orbit coupling is left out, which can move the gradients at and beside Sn. In our tests it moved some heavy elements' by next to nothing, and Bi's in Bi₂Se₃ by over half."], "caution": "Some of these results are doubtful; see the notes after them.", "values": {"sites": {"La": {"Vzz_1e21_V_per_m2": 6.89, "asymmetry": 0.22, "isotope": "139La", "quadrupole_coupling_size_MHz": 34.3, "highest_NQR_line_MHz": 7.31}, "Pd1": {"Vzz_1e21_V_per_m2": -3.89, "asymmetry": 0.0, "isotope": "105Pd", "quadrupole_coupling_size_MHz": 62.1, "highest_NQR_line_MHz": 18.6}, "Pd2": {"Vzz_1e21_V_per_m2": -3.44, "asymmetry": 0.13, "isotope": "105Pd", "quadrupole_coupling_size_MHz": 54.9, "highest_NQR_line_MHz": 16.4}, "Al": {"Vzz_1e21_V_per_m2": -1.4, "asymmetry": 0.0, "Vzz_axis": "along c", "isotope": "27Al", "quadrupole_coupling_size_MHz": 4.95, "highest_NQR_line_MHz": 1.49}, "Sn1": {"Vzz_1e21_V_per_m2": -15.8, "asymmetry": 0.0}, "Sn2": {"Vzz_1e21_V_per_m2": -15.6, "asymmetry": 0.0}, "Sn3": {"Vzz_1e21_V_per_m2": 3.72, "asymmetry": 0.24}}}, "structure": {"cell": {"a": 4.445, "c": 11.581}, "sites": [["La", "2g", 0, 0.5, 0.252], ["Pd", "1a", 0, 0, 0], ["Pd", "2g", 0, 0.5, 0.635], ["Al", "1b", 0.5, 0.5, 0], ["Sn", "1c", 0.5, 0.5, 0.5], ["Sn", "1d", 0, 0, 0.5], ["Sn", "2g", 0, 0.5, 0.8612]], "relaxed_in": "r²SCAN", "starting_structure": "a calculated one from the Alexandria database"}, "ground_state": {"method": "r²SCAN", "program": "our DFT code", "energy_above_hull_meV_per_atom": 71, "magnetic_order": "none"}, "notes_on_the_results": {"notes": ["By Löwdin's projections, Al's p orbital along the axis of Vzz holds 0.77 electrons, and the two across it 0.71 each on average. These counts move charge from anions to cations, so they compare only between sites with like neighbours, and to about 0.03 electron. In our tests an imbalance of under 0.2 electron followed the gradient poorly.", "The gradient at Pd1 and Pd2 is what is left of large parts that cancel. In our repeats of gradients over 0.3 × 10²¹ V/m² that passed our other checks, our DFT code's and VASP's sizes differed by over a quarter at 3 of 36 sites of Pd and 12 of 55 of Pt.", "At La, Pd1, Pd2, Sn1, Sn2 and Sn3, a coarser mesh of k-points may change the gradient by up to a quarter, or by 0.04 × 10²¹ V/m² where it is small."]}, "run_times": {"this_property": ["Our DFT code, r²SCAN single point with electric field gradients (10 atoms, 1,620 k-points): 45 s on 16 vCPUs (Intel Xeon).", "Our DFT code, r²SCAN single point with electric field gradients (10 atoms, 784 k-points): 1.7 min on 4 vCPUs (Intel Xeon).", "Our DFT code, r²SCAN single point (10 atoms, 384 k-points): 64 s on 4 vCPUs (Intel Xeon).", "Together these used 23 vCPU-minutes."]}}